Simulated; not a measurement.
{"formula": "Ga2Si2O7", "space_group": "P2_1/c", "property": "elastic stiffness", "method": {"name": "r²SCAN, from the stresses under strains of about 1% with the atoms relaxed, at 0 K", "program": "dft", "known_error": "In our tests of r²SCAN on semiconductors and insulators without moments, the bulk modulus was typically 6% from the measured one (167 crystals), and the shear modulus 4%, mostly too high (57)."}, "notes": ["The constants are the independent ones, in Voigt's notation, with x along a and y in the plane of a and b.", "The first three moduli are a polycrystal's, as Hill's means of Reuss's and Voigt's bounds, and they give the sound speeds and the Debye temperature. The hydrostatic bulk modulus is a single crystal's, in the limit of zero pressure. The minimum conductivity is Cahill's estimate of what vibrations alone would carry in the same solid fully disordered, at high temperature, and isn't the crystal's.", "An elastically stable crystal can still have unstable vibrations.", "The remaining notes are on the crystal's structure and ground state.", "The gap in r²SCAN is typically 20 to 30% too narrow, by our tests."], "caution": "The crystal's structure or ground state is in some doubt; see the notes after the results.", "structure": {"cell": {"a": 4.739, "b": 9.414, "c": 5.525, "beta": 102.29}, "sites": [["Ga", "4e", 0.3487, 0.1823, 0.6462], ["Si", "4e", 0.1519, 0.6014, 0.332], ["O", "2a", 0, 0, 0], ["O", "4e", 0.103, 0.2091, 0.3102], ["O", "4e", 0.2991, 0.5085, 0.1505], ["O", "4e", 0.4043, 0.7018, 0.5019]], "relaxed_in": "r²SCAN", "starting_structure": "a calculated one from the Alexandria database"}, "values": {"bulk_modulus_GPa": 130, "shear_modulus_GPa": 71.1, "young_modulus_GPa": 181, "poisson_ratio": 0.27, "elastically_stable": true, "elastic_constants_GPa": {"C11": 253, "C12": 125, "C13": 84.1, "C22": 246, "C23": 80.6, "C33": 173, "C44": 76.0, "C55": 75.8, "C66": 84.3, "C15": 34.4, "C25": 22.3, "C35": 26.2, "C46": 4.7}, "density_g_per_cm3": 4.24, "hydrostatic_bulk_modulus_GPa": 121, "bulk_modulus_bounds_GPa": [121, 139], "shear_modulus_bounds_GPa": [69.5, 72.7], "universal_anisotropy_index": 0.38, "bulk_over_shear_modulus": 1.83, "young_moduli_along_x_y_z_GPa": [173, 174, 134], "linear_compressibilities_along_x_y_z_per_TPa": [1.95, 1.9, 4.39], "longitudinal_sound_speed_km_per_s": 7.28, "transverse_sound_speed_km_per_s": 4.1, "mean_sound_speed_km_per_s": 4.56, "debye_temperature_K": 611, "minimum_lattice_thermal_conductivity_W_per_m_K": 1.7}, "ground_state": {"method": "r²SCAN", "program": "dft", "energy_above_hull_meV_per_atom": 32, "magnetic_order": "none"}, "notes_on_the_results": {"notes": ["The remaining notes are on the crystal's structure and ground state.", "Learned potentials relaxed some other structures of this formula and put them higher, and DFT didn't calculate them, so one may still be lower."]}, "run_times": {"this_property": ["r²SCAN relaxation in a fixed cell for the elastic constants, 9 runs (22 atoms, 90 k-points): from 6 s (1 step) to 1.8 min (7 steps) on 16 vCPUs, summing to 6.9 min."]}}